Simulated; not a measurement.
{"formula": "Sc5AuAl4", "space_group": "P4/mmm", "property": "plasma frequency and Fermi velocity", "method": {"name": "r²SCAN", "program": "The DFT code and BoltzTraP2 26.3.1", "known_error": "In our tests on 28 metals, its plasma frequencies missed the measured ones by 13% in the median and were mostly too high, most of all in the magnets Fe and FeSn, at 1.7 and 2.6 times the measured."}, "notes": ["BoltzTraP2 interpolated the bands from 4680 irreducible k-points. The sums over the Fermi surface are at 300 K, without spin–orbit coupling. The plasma frequency is Drude's, unscreened. All electrons are taken to have one mean free path λ, which isn't calculated. Correlations that make electrons heavier are left out."], "values": {"plasma_frequency_eV": 3.02, "rms_fermi_velocity_1e5_m_per_s": 3.74, "resistivity_times_mean_free_path_1e-16_ohm_m2": 21.9, "lowest_plasma_frequency_eV": 1.67, "highest_plasma_frequency_eV": 3.51, "resistivity_times_mean_free_path_along_best_axis_1e-16_ohm_m2": 16.2, "resistivity_times_mean_free_path_along_worst_axis_1e-16_ohm_m2": 72.3}, "structure": {"cell": {"a": 3.396, "c": 16.721}, "sites": [["Sc", "1a", 0, 0, 0], ["Sc", "2g", 0, 0, 0.1991], ["Sc", "2g", 0, 0, 0.4014], ["Au", "1d", 0.5, 0.5, 0.5], ["Al", "2h", 0.5, 0.5, 0.0994], ["Al", "2h", 0.5, 0.5, 0.2983]], "relaxed_in": "r²SCAN", "starting_structure": "a calculated one from the Alexandria database"}, "ground_state": {"method": "r²SCAN", "program": "dft", "energy_above_hull_meV_per_atom": 26, "magnetic_order": "none"}, "notes_on_the_results": {"notes": ["The plasma frequency is 3.51 eV in the ab plane and 1.67 along c, with a root mean square of 3.02. On their own k-mesh, these sums have 0.48 states per eV and atom at the Fermi level.", "The resistivity times λ is 16.2 × 10⁻¹⁶ Ω m² in the ab plane and 72.3 along c, with a harmonic mean of 21.9."]}, "run_times": {"this_property": ["r²SCAN single point with band energies (10 atoms, 256 k-points, bands at 56 k-points): 16 s on 4 vCPUs (AMD EPYC).", "r²SCAN single point with band energies, 13 runs (10 atoms, 256 k-points): from 8 s (bands at 128 k-points) to 29 s (bands at 1,560 k-points) on 16 vCPUs (AMD EPYC), summing to 3.5 min.", "BoltzTraP2, band interpolation and Boltzmann transport, 5 runs (10 atoms, 9 bands): from 4 s (56 irreducible k-points) to 31 s (1,810 irreducible k-points) on 4 vCPUs (AMD EPYC), summing to 56 s.", "BoltzTraP2, band interpolation and Boltzmann transport (10 atoms, 9 bands, 4,680 irreducible k-points): 3.2 min on 32 vCPUs (AMD EPYC).", "Together these used 2.7 vCPU-hours."]}}